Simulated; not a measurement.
{"formula": "MgRhAl11", "space_group": "C2/m", "property": "optical response and colour of a metal", "method": {"name": "r²SCAN", "program": "dft", "known_error": "In our tests on 21 metals, its reflectance near 633 nm missed the measured one by 4 percentage points in the median, but by 19 to 28 in copper, TiN and AuAl₂, and in an earlier test by 38 in VN."}, "notes": ["The spectrum is that of independent particles, without local fields or spin–orbit coupling. The free electrons' damping isn't calculated, but taken as 0.1 eV. The transitions between bands are smeared by 0.1 eV, and their lifetimes, which would smooth peaks and dips, are left out.", "A reflectance is a flat surface's at normal incidence, and the colour is that of its mirror reflection in daylight. They and ε are means over polarisations. The film is free-standing and has that mean ε, and the sunlight is AM1.5G. The sphere is far smaller than the wavelength, and a value for a range is a mean over photon energy.", "The lowest plasmon is taken as the first energy at which ε₁ rises through zero with an ε₂ under 2, or under 5 if that zero is sharp. The strongest peak of energy loss can lie far higher. Over 8 eV ε₁ often grazes zero, so the plasmon can be many eV wide, and another zero could have counted. Its energy hasn't been tested against measurement."], "values": {"unscreened_plasma_energy_of_free_electrons_eV": 5.91, "least_unscreened_plasma_energy_over_polarisations_eV": 4.98, "polarisation_of_plasmon_and_onset": "in the direction in which the crystal conducts best", "lowest_plasmon_eV": 16.0, "interband_onset_eV": null, "reflectance_percent": {"450 nm": 77, "550 nm": 78, "633 nm": 78, "650 nm": 78}, "permittivity_at_633_nm": {"ε1": -27, "ε2": 32}, "interband_ε2": {"0.5 eV": 204, "0.75 eV": 122, "1 eV": 84, "1.25 eV": 57, "1.5 eV": 43, "2 eV": 31, "3 eV": 14, "5 eV": 4.0}, "plasmonic_quality_−ε1/ε2_at_633_nm": 0.84, "colour_CIELAB": {"L*": 91, "a*": 0, "b*": 0, "C*": 0}, "sunlight_absorbed_by_an_opaque_piece_percent": 20, "daylight_through_a_10_nm_film_percent": 11, "width_of_hyperbolic_range_eV": 0.0, "absorption_of_a_small_sphere_in_water_um2_per_um3": {"400 to 700 nm": 6.8, "700 to 1350 nm": 1.8}, "mean_interband_ε2_from_800_to_2500_nm": 92}, "structure": {"cell": {"a": 5.181, "b": 12.838, "c": 6.872, "beta": 110.13}, "sites": [["Mg", "2a", 0, 0, 0], ["Rh", "2d", 0, 0.5, 0.5], ["Al", "2c", 0, 0, 0.5], ["Al", "4e", 0.25, 0.25, 0], ["Al", "8j", 0.103, 0.3939, 0.2173], ["Al", "8j", 0.1758, 0.1731, 0.3557]], "relaxed_in": "r²SCAN", "starting_structure": "a calculated one from the Alexandria database"}, "ground_state": {"method": "r²SCAN", "program": "dft", "energy_above_hull_meV_per_atom": 89, "magnetic_order": "none"}, "notes_on_the_results": {"notes": ["The free electrons' plasma energy is 5.91 eV (6.7 at 40° from c, 6.0 at 20° from a and 5.0 along b). The plasmon is given for light polarised in the direction in which the crystal conducts best. With the transitions between bands, the lowest plasmon lies at 16.00 eV, where that polarisation's ε₁ rises through zero and ε₂, with the free electrons' part, is 0.18.", "For light polarised in the direction in which the crystal conducts best, the ε₂ of the transitions between bands is already over 1 at 0.3 eV, the lowest energy that is looked at, so no onset is given. A clear window, in which it stays under 1 just above the plasmon, is looked for only where the plasmon lies under 5 eV.", "At 633 nm, depending on the polarisation, the reflectance runs from 75 to 83%, a contrast of 8 points.", "The absorption of a small sphere of it in water has no strong, clear peak between 0.5 and 5 eV, but rises to 61 μm² per μm³ by 5 eV. The sphere's plasmon needs ε₁ near −3.5 and a small ε₂."]}, "run_times": {"this_property": ["r²SCAN single point with independent-particle optics (13 atoms, 324 k-points, 103 bands, k·p interpolation between the k-points): 70 s on 16 vCPUs (Intel Xeon)."]}}